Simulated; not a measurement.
{"formula": "AlP", "space_group": "F-43m", "property": "a dopant's or impurity's charge states, levels and formation energy", "of": {"defect": "interstitial Cl"}, "series": ["Guests between the atoms in AlP (F-43m)", "Cl between the atoms in different crystals"], "results": {"r²SCAN": {"method": {"name": "r²SCAN supercell at one k-point, searched from several starting structures in PBEsol, corrected for its size, and set against HSE06's band edges, with the energies of the states that are stable or nearly so from a larger supercell of 128 atoms", "program": "VASP 6.6.1 for the supercells and the alignment of the band edges, and our DFT code for the host's permittivities, gap in HSE06 and competing phases, with our own scripts for the search, the relaxations and the size correction", "known_error": "As it's run here, against 10 measured levels of interstitials (all in Si or Ge), this method was 0.08 eV off on average, or 7% of the gap (18% at worst), where guessing mid-gap is 27% off. Any that it didn't find in the gap (2) count as at its edge. That passed our mark. The tests of the method as it's run here weren't blind: the calculation, and our rules for which values count, were refined after results on those cases had been seen, though nothing was fitted to them. Formation energies were checked only for 8 interstitial 3d metals in Si, and were 0.43 eV (16%) from measured ones on average, and mostly too low.", "formation_energies": "They are VASP's, all shifted by under 0.01 eV, which is our DFT code's difference from it on single points at a charge of +1, each with its own elements. That is because VASP's PAW files here are lighter."}, "values": {"host_band_gap_in_HSE06_eV": 2.28, "stable_charges": [1, -1], "transition_levels": [{"charges": "+1/-1", "above_valence_band_eV": 1.55, "below_conduction_band_eV": 0.73}], "formation_energy_with_fermi_level_at_valence_band_top_eV": {"+1": 2.46, "0": 4.59, "-1": 5.56}, "formation_energy_with_fermi_level_in_mid_gap_eV": 3.6, "growth_for_these_energies": {"favours_the_defect": "most", "chemical_potentials_from_elements_at_0_K_eV": {"Cl": -1.88}, "in_equilibrium_with": ["elemental P", "solid AlCl₃ from the Materials Project"]}}, "bader_charges": {"method": "Bader's partition of r²SCAN's density in our DFT code, on VASP's structures and spins, in units of e. They are usually much smaller than formal charges.", "by_the_cell's_charge": {"+1": {"guest": -0.75, "nearest_neighbours": [{"element": "Al", "count": 1, "mean_charge": 2.23, "in_the_perfect_crystal": 2.21}, {"element": "P", "count": 1, "mean_charge": -1.16, "in_the_perfect_crystal": -2.21}]}, "−1": {"guest": -1.04, "nearest_neighbours": [{"element": "Al", "count": 4, "mean_charge": 2.22, "in_the_perfect_crystal": 2.21}, {"element": "P", "count": 5, "mean_charge": -2.17, "in_the_perfect_crystal": -2.21}]}}}, "second_code": {"method": "Our DFT code repeated the stable states in r²SCAN as single points on VASP's structures and spins, with its own PAW files and its own energies of the elements. It then searched each for a lower electronic state, with the spin free and the atoms held. The structures, the band edges, any change in a larger supercell and any hydrogen-like estimate are taken from the first calculation, so those aren't checked.", "levels_above_valence_band": {"(+1/−1)": {"VASP_eV": 1.55, "dft_eV": 1.55, "difference_as_percent_of_the_gap": 0.0}}, "formation_energy_from_the_elements_in_mid_gap": {"VASP_eV": 1.73, "dft_eV": 1.72, "difference_as_percent": -0.2}, "search_by_charge": {"+1": "It found no state more than 0.05 eV lower.", "−1": "It found no state more than 0.05 eV lower."}}, "g0w0": {"method": "Our DFT code ran G₀W₀ from r²SCAN, without spin–orbit coupling, on the host's own cell, with a k-mesh of 4×4×4, and on the defect's closed shells, with the supercell's 54 sites and one k-point. A closed shell's quasiparticle gives the level with the atoms held, and our own code corrects that for the cell's size, taking its charge as a point. VASP's energy of the relaxation that follows is added where an electron leaves, and subtracted where one arrives. A level that takes several electrons at once is the mean of its steps. These levels weren't converged in the cell's size or checked against measurements, and a d or f level can depend strongly on the functional from which G₀W₀ starts.", "host's_gap_eV": 2.67, "levels": {"(+1/−1)": {"r²SCAN's_level_as_percent_of_HSE06's_gap": 68, "G₀W₀'s_level_above_its_valence_band_eV": 1.65, "as_percent_of_its_gap": 62, "steps": [{"from_charge": 1, "to_charge": 0, "G₀W₀'s_level_with_the_atoms_held_eV": 2.75, "r²SCAN's_relaxation_energy_eV": 0.35, "change_in_a_larger_supercell_eV": -0.01}, {"from_charge": -1, "to_charge": 0, "G₀W₀'s_level_with_the_atoms_held_eV": 0.51, "doubt": "Relaxed from its copy nearest the initial structure, the final state lies 0.27 eV higher in this supercell, so the relaxation energy is unsure by at least that difference.", "change_in_a_larger_supercell_eV": -0.26}]}}}}, "HSE06": {"method": {"name": "HSE06 supercell at one k-point, with the atoms relaxed from where r²SCAN left them after a search in PBEsol, and corrected for its size, with r²SCAN's changes of energy in a larger supercell of 128 atoms", "program": "Our DFT code, after the semilocal runs in VASP 6.6.1, with our own scripts for the search, the relaxations and the size correction", "known_error": "As it's run here, against 9 measured levels of interstitials (all in Si or Ge), this method was 0.13 eV off on average, or 12% of the gap (28% at worst), where guessing mid-gap is 26% off. Any that it didn't find in the gap (2) count as at its edge. That missed our pass mark, since it lacked over a fifth of the levels. It gave no value for 1 more. The tests of the method as it's run here weren't blind: the calculation, and our rules for which values count, were refined after results on those cases had been seen, though nothing was fitted to them."}, "values": {"host_band_gap_eV": 2.28, "stable_charges": [1, -1], "transition_levels": [{"charges": "+1/-1", "above_valence_band_eV": 1.51, "below_conduction_band_eV": 0.78}]}}, "DD-RSH-CAM": {"method": {"name": "DD-RSH-CAM supercell at one k-point, with the atoms relaxed from where r²SCAN left them after a search in PBEsol, and corrected for its size, with r²SCAN's changes of energy in a larger supercell of 128 atoms", "program": "Our DFT code, after the semilocal runs in VASP 6.6.1, with our own scripts for the search, the relaxations and the size correction", "known_error": "As it's run here, against 9 measured levels of interstitials (all in Si or Ge), this method was 0.23 eV off on average, or 20% of the gap (54% at worst), and mostly too high, where guessing mid-gap is 26% off. Any that it didn't find in the gap (2) count as at its edge. That missed our pass mark, since it lacked over a fifth of the levels. It gave no value for 1 more. The tests of the method as it's run here weren't blind: the calculation, and our rules for which values count, were refined after results on those cases had been seen, though nothing was fitted to them."}, "values": {"host_band_gap_eV": 2.49, "stable_charges": [1, -1], "transition_levels": [{"charges": "+1/-1", "above_valence_band_eV": 1.63, "below_conduction_band_eV": 0.86}]}}}, "formation_energy_from_the_elements_in_mid_gap": {"about": "The guest comes from its element at 0 K, and any atom that it replaces returns to its own, so no compound limits their chemical potentials. The Fermi level is in the middle of HSE06's gap, and each method has its own lowest charge there. The elements have r²SCAN's structures and magnetic orders in each method, but for weak moments and moves worth under 0.05 eV, and any change that r²SCAN found in a larger supercell is added in each. Unless it's noted otherwise, the r²SCAN and rev-vdW-DF2 values are VASP's, shifted by our DFT code's difference from it on single points in r²SCAN. The HSE06 value comes from the same code and supercells as its levels, with no dispersion forces. The rev-vdW-DF2 value comes from single points in VASP on r²SCAN's structures and spins, at each charge within 0.5 eV of the lowest in r²SCAN. HSE06's and rev-vdW-DF2's formation energies haven't been checked against measurements.", "r²SCAN": {"program": "VASP, shifted towards our DFT code", "charge": 1, "energy_eV": 1.72}, "HSE06": {"program": "our DFT code", "charge": 1, "energy_eV": 1.83, "by_charge_with_fermi_level_at_valence_band_top_eV": {"+1": 0.69, "−1": 3.7}}, "rev-vdW-DF2": {"program": "VASP, shifted towards our DFT code", "charge": 1, "energy_eV": 1.44}, "agreement": {"on_the_sign": "they agree", "spread_eV": 0.39, "spread_as_percent_of_the_mean_size": 23}}, "explaining_quantities": {"about": "These are for the first supercell, and the charges that came out stable, except those whose energy is only an estimate. Each functional relaxes from the last one's structure, and stops once it's predicted to gain under 8 meV more (16 in r²SCAN, after its first step), so distances may be a few hundredths of an Å off its own minimum, or still the last one's. One k-point can split bonds that should be equal, by as much as 6% for a soft centre in a narrow gap, and so a splitting of that size doesn't show a real distortion. A guest's move off its site may be false too. Orbitals are Kohn–Sham ones at the supercell's one k-point, which misses the band edges, and count from that functional's own valence-band top with no correction for the cell's charge, so they aren't transition levels. The nearest atoms needn't all be bonded.", "host_band_edges_on_r²SCAN's_structure_with_the_mean_potentials_aligned": {"r²SCAN": {"valence_band_top_eV": 0.0, "conduction_band_bottom_eV": 1.93}, "HSE06": {"valence_band_top_eV": -0.3, "conduction_band_bottom_eV": 1.98}}, "host_static_permittivity_in_r²SCAN_principal_values": [9.5, 9.5, 9.5], "r²SCAN": {"moments_and_shares": "within VASP's atomic spheres", "by_charge": {"+1": {"nearest_atoms_Å": {"Al": [2.17, 2.91], "P": [2.21, 2.78]}, "largest_move_of_a_host_atom_Å": 0.84, "the_cell's_moment_μB": 0, "highest_filled_orbital": {"eV": -0.18, "percent_on_the_guest": 1}, "lowest_empty_orbital": {"eV": 2.35, "percent_on_the_guest": 2}}, "-1": {"no_atom_moved_in_this_functional": true, "nearest_atoms_Å": {"Al": [2.36, 2.36, 2.38, 2.38], "P": [2.86, 2.87, 2.87, 2.87, 2.88, 2.89]}, "largest_move_of_a_host_atom_Å": 0.14, "the_cell's_moment_μB": 0, "highest_filled_orbital": {"eV": 0.22, "percent_on_the_guest": 20}, "lowest_empty_orbital": {"eV": 2.55, "percent_on_the_guest": 1}}}}, "HSE06": {"moments_and_shares": "Hirshfeld's and Voronoi's, in our DFT code", "by_charge": {"+1": {"nearest_atoms_Å": {"Al": [2.17, 2.92], "P": [2.2, 2.79]}, "largest_move_of_a_host_atom_Å": 0.84, "the_cell's_moment_μB": 0, "highest_filled_orbital": {"eV": -0.23, "percent_on_the_guest": 0}, "lowest_empty_orbital": {"eV": 2.75, "percent_on_the_guest": 1}}, "-1": {"no_atom_moved_in_this_functional": true, "nearest_atoms_Å": {"Al": [2.36, 2.36, 2.38, 2.38], "P": [2.86, 2.87, 2.87, 2.87, 2.88, 2.89]}, "largest_move_of_a_host_atom_Å": 0.14, "the_cell's_moment_μB": 0, "highest_filled_orbital": {"eV": 0.16, "percent_on_the_guest": 11}, "lowest_empty_orbital": {"eV": 2.93, "percent_on_the_guest": 0}}}}, "DD-RSH-CAM": {"moments_and_shares": "Hirshfeld's and Voronoi's, in our DFT code", "by_charge": {"+1": {"nearest_atoms_Å": {"Al": [2.17, 2.92], "P": [2.19, 2.79]}, "largest_move_of_a_host_atom_Å": 0.83, "the_cell's_moment_μB": 0, "highest_filled_orbital": {"eV": -0.24, "percent_on_the_guest": 0}, "lowest_empty_orbital": {"eV": 2.96, "percent_on_the_guest": 1}}, "-1": {"no_atom_moved_in_this_functional": true, "nearest_atoms_Å": {"Al": [2.36, 2.36, 2.38, 2.38], "P": [2.86, 2.87, 2.87, 2.87, 2.88, 2.89]}, "largest_move_of_a_host_atom_Å": 0.14, "the_cell's_moment_μB": 0, "highest_filled_orbital": {"eV": 0.15, "percent_on_the_guest": 11}, "lowest_empty_orbital": {"eV": 3.14, "percent_on_the_guest": 0}}}}}, "structure": {"host": {"relaxed_in": "r²SCAN", "relaxed_by": "our DFT code", "cell": {"a": 5.478}, "sites": [["Al", "4a", 0, 0, 0], ["P", "4c", 0.25, 0.25, 0.25]], "starting_structure": "a measured one from the Crystallography Open Database"}, "defect_in_r²SCAN": {"supercell_vectors_Å": [[-8.218, 0.0, 8.218], [0.0, 8.218, 8.218], [-8.218, 8.218, 0.0]], "the_16_nearest_atoms_from_the_guest_by_charge_Å": {"+1": [["Al", -0.79, 1.86, 0.8], ["P", 1.57, -0.19, -1.55], ["P", -1.96, 0.13, 1.97], ["Al", -0.29, -1.36, -2.56], ["Al", 2.57, -1.36, 0.31], ["P", -1.67, -2.56, -1.02], ["P", 1.04, -2.56, 1.69], ["Al", -3.11, -1.24, 0.37], ["Al", -0.36, -1.24, 3.12], ["P", -1.76, 2.89, -1.01], ["P", 1.03, 2.88, 1.77], ["Al", 2.45, 1.74, -2.44], ["Al", -0.33, -3.97, 0.34], ["P", -1.68, 0.12, -3.75], ["P", 3.77, 0.12, 1.7], ["Al", -3.08, 1.45, -2.36]], "-1": [["Al", 1.36, 1.38, 1.36], ["Al", -1.36, 1.37, -1.36], ["Al", -1.38, -1.37, 1.37], ["Al", 1.37, -1.36, -1.38], ["P", 0.0, -2.86, -0.01], ["P", 2.87, 0.02, -0.02], ["P", -0.01, 0.01, 2.87], ["P", -2.87, 0.01, 0.01], ["P", 0.01, 0.01, -2.88], ["P", 0.0, 2.89, 0.0], ["Al", 1.37, -4.13, 1.37], ["Al", 1.37, -1.36, 4.13], ["Al", 4.14, -1.36, 1.37], ["Al", -1.38, -4.13, -1.38], ["Al", -4.14, -1.36, -1.37], ["Al", -1.37, -1.36, -4.14]]}}}, "notes": {"on all the methods": ["Charges from +1 to −1 were calculated, in a supercell of 54 atoms whose images lie 11.6 Å apart. There, at one mean-value k-point, away from Γ, VASP relaxed 52 defect structures with PBEsol, and then, with r²SCAN, the best at each charge that the defect held. A relaxation stops, often at its first step in the second functional, once it is predicted to gain under 4 meV more in the first or 8 meV in the second (16 after its first step), and that gain is counted. One that runs out of steps may have up to 50 meV left. The size correction (after Kumagai and Oba) uses a static permittivity of 9.5. Of the structures in PBEsol, 36 began from random places, at charges of +1, 0 and −1. Where PBEsol left other forms near the best there, the lowest few were relaxed in r²SCAN too. Last, three in PBEsol began from the best structure of a nearby charge. That stage found no clearly lower state that is counted.", "Only its likeliest places and some random ones were calculated, so a lower one may have been missed.", "A guest that takes a host atom's site, and leaves that atom between the others, can count as this defect too, but the search often misses such forms. The values aren't compared with those of the two as separate defects, which may cost less.", "Only the nearest neighbours are listed, so longer bonds may be left out.", "Every value leaves out spin–orbit coupling, which in r²SCAN narrows the host's gap by 0.02 eV (1%).", "The host was relaxed with its symmetry kept. On a coarser k-mesh that both codes took, VASP's gap with the supercell's PAW files differs from our DFT code's in HSE06 by +0.004 eV (+0.2%), and in DD-RSH-CAM by +0.014 eV (+0.6%).", "DD-RSH-CAM's share of exact exchange comes from the electronic permittivity in r²SCAN, and wasn't made self-consistent. Fitted to the screening in the random-phase approximation on r²SCAN's bands, its inverse range is 1.23 Å⁻¹.", "The search can still miss a lower structure. In 91 settled defects of a random sample, twelve further random starting structures at each charge that they held lowered the least energy at some Fermi level by over 0.1 eV in 11, in r²SCAN's first supercell. The median of those falls was 0.4 eV (17% of the gap), and the largest 1.9 eV. Counting unstable charges too, 27 of 424 states fell by over 0.1 eV. This record's values include no such further random structures.", "To scale any error here, 0.1 eV is 4.4% of this crystal's gap in HSE06. The tests and other runs of ours that the methods' notes cite mostly used earlier builds of the programs."], "on r²SCAN": ["Aligned by the mean electrostatic potential, HSE06's valence-band top lies 0.30 eV below r²SCAN's, and its conduction-band bottom 0.05 eV above r²SCAN's, whose gap is 1.93 eV with the supercell's settings. Unless it is said below, a deep level stays put while those edges move, so its depth changes by that edge's shift.", "With r²SCAN, VASP also relaxed the states that are stable or nearly so in a larger supercell, of 128 atoms whose images lie 15.5 Å apart, and corrected them likewise. That changed their energies by +0.18 eV at +1, +0.16 eV at 0 and −0.10 eV at −1. The results include those changes, while the structures are the first cell's. Any other charge takes the change of the nearest one that was repeated. Counting from the valence-band top, the first cell alone gave (+1/−1) at 1.69 eV. A still larger cell might move (+1/−1) and the formation energy by up to as much again, either way.", "The level (+1/−1) takes more than one electron at once (negative U), and there the charge 0 lies 0.58 eV higher.", "At a charge of −1, it has 4 Al at 2.37 Å and 5 P at 2.87 Å. At a charge of +1, it has 1 Al at 2.17 Å and 1 P at 2.21 Å, and one P atom has moved 0.8 Å away from it.", "From its element at 0 K, whatever else that would form, it costs 1.88 eV less.", "Cl₂ is taken as no richer than at 1000 K and 1 bar, and all else is at 0 K.", "The chemical potentials rest on energies at 0 K in r²SCAN, by our DFT code, of the elements, the host and any competing phases, each relaxed within its symmetry and searched for lower magnetic states in small cells. Those phases were picked from lists of known and predicted crystals by earlier calculations and learned potentials' estimates, so one may have been missed. Unmeasured cells that seem to be only the host with a little of the guest weren't counted."], "on HSE06": ["Our DFT code then relaxed the perfect cell and three of the defect's structures in HSE06, on the same lattice. The perfect cell's atoms hardly moved. The valence-band top is the perfect cell's highest level, moved by HSE06's step from its k-point to the true top, and the gap of 2.3 eV is HSE06's by our DFT code.", "At each structure's end our DFT code searched for a lower electronic state, with the net spin free. The atoms were held in that search, so it can miss a state that is lower only once they have moved. For the states that count it found none more than 0.03 eV lower.", "With r²SCAN, VASP also relaxed the states that are stable or nearly so in a larger supercell, of 128 atoms whose images lie 15.5 Å apart, and corrected them likewise. That changed their energies by +0.18 eV at +1, +0.16 eV at 0 and −0.10 eV at −1. HSE06 wasn't run in that cell, and its energies at those charges are given the same changes. A still larger cell might move a level by up to as much again, either way. Any other charge takes the change of the nearest one that was repeated.", "As the Fermi level rises through the gap, the defect's charge goes from +1 to −1. (+1/−1) lies 1.51 eV above the valence-band top and 0.78 eV below the conduction-band bottom. It takes more than one electron at once (negative U), and there the charge 0 lies 0.67 eV higher.", "Counting from the valence-band top, the study from r²SCAN's energies, in the same gap, has (+1/−1) at 1.55 eV.", "At a charge of −1, it has 4 Al at 2.37 Å and 5 P at 2.87 Å. At a charge of +1, it has 1 Al at 2.17 Å and 1 P at 2.20 Å, and one P atom has moved 0.8 Å away from it.", "The defect's own relaxation in HSE06 gained 0.01 eV at +1, 0.01 eV at 0 and 0.00 eV at −1."], "on DD-RSH-CAM": ["Our DFT code then relaxed the perfect cell and three of the defect's structures in DD-RSH-CAM, on the same lattice. The perfect cell's atoms hardly moved. The valence-band top is the perfect cell's highest level, moved by DD-RSH-CAM's step from its k-point to the true top, and the gap of 2.5 eV is DD-RSH-CAM's by our DFT code. DD-RSH-CAM's share of exact exchange falls from 100% at short range to 14% at long range, which is the inverse of the crystal's electronic permittivity, and is half way between at 0.4 Å.", "At each structure's end our DFT code searched for a lower electronic state, with the net spin free. The atoms were held in that search, so it can miss a state that is lower only once they have moved. For the states that count it found none more than 0.03 eV lower.", "With r²SCAN, VASP also relaxed the states that are stable or nearly so in a larger supercell, of 128 atoms whose images lie 15.5 Å apart, and corrected them likewise. That changed their energies by +0.18 eV at +1, +0.16 eV at 0 and −0.10 eV at −1. DD-RSH-CAM wasn't run in that cell, and its energies at those charges are given the same changes. A still larger cell might move a level by up to as much again, either way. Any other charge takes the change of the nearest one that was repeated.", "As the Fermi level rises through the gap, the defect's charge goes from +1 to −1. (+1/−1) lies 1.63 eV above the valence-band top and 0.86 eV below the conduction-band bottom. It takes more than one electron at once (negative U), and there the charge 0 lies 0.65 eV higher.", "Counting from the valence-band top, the study from r²SCAN's energies, in HSE06's gap of 2.3 eV, has (+1/−1) at 1.55 eV. That puts (+1/−1) 0.73 eV below HSE06's conduction-band bottom.", "At a charge of −1, it has 4 Al at 2.37 Å and 5 P at 2.87 Å. At a charge of +1, it has 1 Al at 2.17 Å and 1 P at 2.19 Å, and one P atom has moved 0.8 Å away from it.", "The defect's own relaxation in DD-RSH-CAM gained 0.01 eV at +1, 0.02 eV at 0 and 0.00 eV at −1."]}, "run_times": ["HSE06 single point, with a search for lower states, in our DFT code (54 atoms): 108 s on 8 vCPUs (AMD EPYC).", "HSE06 relaxation, with a search for lower states, in our DFT code, 4 runs (54 to 55 atoms): 38 to 639 s each on 8 vCPUs (AMD EPYC, Intel Xeon).", "HSE06 band edges of the host in our DFT code (2 atoms): 19 s on 16 vCPUs (Intel Xeon).", "DD-RSH-CAM single point, with a search for lower states, in our DFT code (54 atoms): 143 s on 8 vCPUs (AMD EPYC).", "DD-RSH-CAM relaxation, with a search for lower states, in our DFT code, 4 runs (54 to 55 atoms): 225 to 668 s each on 8 vCPUs (AMD EPYC, Intel Xeon).", "DD-RSH-CAM band edges of the host in our DFT code (2 atoms): 33 s on 16 vCPUs (Intel Xeon).", "HSE06 single point of a reference in our DFT code (2 atoms): 5 s on 8 vCPUs (AMD EPYC).", "r²SCAN single point, with a search for lower states, in our DFT code, 3 runs (54 to 55 atoms): 19 to 27 s each on 8 vCPUs (AMD EPYC).", "r²SCAN single point of a reference in our DFT code (2 atoms): 4 s on 8 vCPUs (AMD EPYC).", "G₀W₀ of the host in our DFT code (2 atoms): 8 s on 16 vCPUs (AMD EPYC).", "G₀W₀ of a doped supercell in our DFT code, 2 runs (55 atoms): 326 to 328 s each on 16 vCPUs (Intel Xeon)."]}